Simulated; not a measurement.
{"formula": "CdFeCl4", "space_group": "I-4", "property": "band gap", "method": {"name": "HSE06, without phonons or spin–orbit coupling", "program": "dft", "known_error": "In our tests on 44 magnetic insulators of 3d metals, HSE06 missed the measured gap, mostly an edge of absorption, by 0.7 eV on average, and was usually too wide."}, "notes": ["Whether the gap is direct is judged in the zone of the magnetic cell, which is twice as large as the crystal's primitive cell and folds its bands.", "Excitations within a partly filled d shell can absorb light far below this gap.", "The remaining notes are on the crystal's structure and ground state.", "r²SCAN+U+rVV10 can choose the wrong magnetic order, or give one to a crystal that really has none."], "values": {"band_gap_eV": 3.39, "gap_type": "indirect", "least_direct_gap_eV": 3.48, "sizes_of_the_largest_moments_within_atomic_spheres_μB": {"Fe": 3.51}}, "structure": {"cell": {"a": 5.308, "c": 11.422}, "sites": [["Cd", "2a", 0, 0, 0], ["Fe", "2c", 0, 0.5, 0.25], ["Cl", "8g", 0.2318, 0.2364, 0.3713]], "relaxed_in": "r²SCAN+U+rVV10 (U = 2.5 eV on Fe)", "starting_structure": "a calculated one from the Alexandria database"}, "ground_state": {"method": "r²SCAN+U+rVV10", "program": "dft", "energy_above_hull_meV_per_atom": 110, "band_gap_eV": 2.78, "magnetic_order": "antiferromagnetic"}, "run_times": {"this_property": ["HSE06 single point with band energies (12 atoms, 24 k-points, bands at 5 k-points, spin-polarised): 2.6 min on 16 vCPUs (Intel Xeon)."]}}